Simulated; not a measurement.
{"formula": "BaZn2(AsO4)2", "space_group": "P2_1/c", "property": "electric field gradients and quadrupole couplings", "method": {"name": "r²SCAN", "program": "dft", "known_error": "In our tests on 74 crystals, 83 quadrupole couplings of various elements lay typically 10% from the measured ones, and within 25% four times in five, though small ones can be far off."}, "notes": ["The gradients are for atoms at rest. Vzz is the tensor's principal value of largest size. A coupling is the size of eQVzz/h, for the isotope's tabulated quadrupole moment Q (Stone, IAEA, INDC(NDS)-0833, 2021). A site's number counts its element's sites in the structure's order.", "The remaining notes are on the crystal's structure and ground state.", "The gap in r²SCAN is typically 20 to 30% too narrow, by our tests."], "caution": "Some of these results are doubtful; see the notes after them.", "structure": {"cell": {"a": 8.831, "b": 10.027, "c": 9.405, "beta": 91.41}, "sites": [["Ba", "4e", 0.2491, 0.0855, 0.1097], ["Zn", "4e", 0.0804, 0.6857, 0.0568], ["Zn", "4e", 0.4291, 0.0758, 0.7194], ["As", "4e", 0.0598, 0.0861, 0.7431], ["As", "4e", 0.4476, 0.7007, 0.067], ["O", "4e", 0.0093, 0.0638, 0.3076], ["O", "4e", 0.06, 0.1958, 0.6081], ["O", "4e", 0.0547, 0.6308, 0.6226], ["O", "4e", 0.2364, 0.08, 0.8174], ["O", "4e", 0.282, 0.6424, 0.0018], ["O", "4e", 0.4195, 0.1942, 0.5594], ["O", "4e", 0.4383, 0.6381, 0.6206], ["O", "4e", 0.4903, 0.1032, 0.2959]], "relaxed_in": "r²SCAN", "starting_structure": "a measured one from the Crystallography Open Database"}, "values": {"sites": {"Ba": {"Vzz_1e21_V_per_m2": 6.9, "asymmetry": 0.92, "isotope": "137Ba", "quadrupole_coupling_size_MHz": 39.4, "highest_NQR_line_MHz": 22.3}, "Zn1": {"Vzz_1e21_V_per_m2": 2.28, "asymmetry": 0.71, "isotope": "67Zn", "quadrupole_coupling_size_MHz": 6.73, "highest_NQR_line_MHz": 1.87}, "Zn2": {"Vzz_1e21_V_per_m2": 3.01, "asymmetry": 0.79, "isotope": "67Zn", "quadrupole_coupling_size_MHz": 8.89, "highest_NQR_line_MHz": 2.43}, "As1": {"Vzz_1e21_V_per_m2": 1.86, "asymmetry": 0.54, "Vzz_axis": "at 85° to its shortest bond (to O)", "isotope": "75As", "quadrupole_coupling_size_MHz": 14.0, "highest_NQR_line_MHz": 7.32}, "As2": {"Vzz_1e21_V_per_m2": -1.8, "asymmetry": 0.29, "Vzz_axis": "at 16° to its shortest bond (to O)", "isotope": "75As", "quadrupole_coupling_size_MHz": 13.6, "highest_NQR_line_MHz": 6.88}, "O1": {"Vzz_1e21_V_per_m2": 12.6, "asymmetry": 0.43, "isotope": "17O", "quadrupole_coupling_size_MHz": 7.81, "highest_NQR_line_MHz": 2.27}, "O2": {"Vzz_1e21_V_per_m2": 12.7, "asymmetry": 0.38, "isotope": "17O", "quadrupole_coupling_size_MHz": 7.88, "highest_NQR_line_MHz": 2.3}, "O3": {"Vzz_1e21_V_per_m2": 12.1, "asymmetry": 0.37, "isotope": "17O", "quadrupole_coupling_size_MHz": 7.5, "highest_NQR_line_MHz": 2.19}, "O4": {"Vzz_1e21_V_per_m2": 12.2, "asymmetry": 0.3, "isotope": "17O", "quadrupole_coupling_size_MHz": 7.53, "highest_NQR_line_MHz": 2.22}, "O5": {"Vzz_1e21_V_per_m2": 13.3, "asymmetry": 0.35, "isotope": "17O", "quadrupole_coupling_size_MHz": 8.21, "highest_NQR_line_MHz": 2.41}, "O6": {"Vzz_1e21_V_per_m2": 12.6, "asymmetry": 0.52, "isotope": "17O", "quadrupole_coupling_size_MHz": 7.8, "highest_NQR_line_MHz": 2.23}, "O7": {"Vzz_1e21_V_per_m2": 12.6, "asymmetry": 0.37, "isotope": "17O", "quadrupole_coupling_size_MHz": 7.79, "highest_NQR_line_MHz": 2.28}, "O8": {"Vzz_1e21_V_per_m2": 12.3, "asymmetry": 0.5, "isotope": "17O", "quadrupole_coupling_size_MHz": 7.59, "highest_NQR_line_MHz": 2.18}}}, "ground_state": {"method": "r²SCAN", "program": "dft", "energy_above_hull_meV_per_atom": 0, "magnetic_order": "none"}, "notes_on_the_results": {"notes": ["By Löwdin's projections, As1's p orbital along the axis of Vzz holds 0.68 electrons, and the two across it 0.66 each on average; As2's p orbital along the axis of Vzz holds 0.66 electrons, and the two across it 0.67 each on average. These counts move charge from anions to cations, so they compare only between sites with like neighbours, and to about 0.03 electron. In our tests an imbalance of under 0.2 electron followed the gradient poorly.", "Where the asymmetry is near 1, Vzz's sign and axis say little."]}, "run_times": {"this_property": ["r²SCAN single point with electric field gradients (52 atoms, 54 k-points): 37 s on 16 vCPUs (AMD EPYC).", "r²SCAN single point (52 atoms, 54 k-points): 52 s on 16 vCPUs (AMD EPYC).", "Together these used 24 vCPU-minutes."]}}